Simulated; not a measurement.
{"series": "Single impacts of Ar at 50 eV on amorphous Si₃N₄, along the normal, aimed at a point 0.1 Å from the highest atom of the first element in the host's formula", "what_changes": "the surface's ending or coverage, and with it the atoms at the aim", "about": "These values are gathered from the members' own records, and the series may have further members that aren't given here. A pair of members is compared in the methods that have both. The methods disagree on it if two put it in opposite orders, each by more than any stated margin, and it's otherwise too close to tell if one is within that margin. Signs are counted likewise. A percentage is null where the mean size is within the margin. Agreement between methods doesn't show that they're right.", "quantities": [{"quantity": "the share of its energy that the projectile takes away, in %", "methods_and_checks": ["Each value is from one trajectory of a neutral atom into a slab at rest, by Born–Oppenheimer dynamics in VASP in the functional that is named. It hasn't been checked against measurements. The periodic cells are small, which can change what leaves and the damage. Such cells were tested against much larger ones with Ar, on a learned potential. Where either cell lost an atom off its top, both lost as many in about 70%. The counts of broken bonds differed by 28% of their mean. Bonds are judged by distance."], "members": [{"member": "a rearranged form of amorphous Si₃N₄ with F and NH", "note": "In r²SCAN: The Ar is reflected, and keeps 3.38 eV (6.8% of its energy). Knocked clear, but too slow to get away: F. Once relaxed, atoms of the slab that have moved by over 1 Å: 2 Si and 1 F (the deepest began 2.1 Å beneath the host's top). The furthest move is 4.74 Å. Bonds between its remaining atoms that are broken: 2 Si–N and 1 Si–F. New ones: 2 Si–N and 1 Si–F (1.60 to 2.10 Å). Its own record lists a doubt.", "r²SCAN": 6.8}, {"member": "a rearranged form of amorphous Si₃N₄ with NH₂ and NH", "note": "In r²SCAN: The Ar is reflected, and keeps 1.52 eV (3.0% of its energy). Knocked off the top: H. Once relaxed, atoms of the slab that have moved by over 1 Å: 3 Si, 6 N and 10 H (the deepest began 4.3 Å beneath the host's top), of which 1 took a like atom's place (1 with no change of bonds, as when a group turns). The furthest move is 4.20 Å. Bonds between its remaining atoms that are broken: 6 Si–N. New ones: 7 Si–N (1.71 to 1.97 Å). Its own record lists a doubt.", "r²SCAN": 3.0}]}, {"quantity": "the projectile's greatest depth beneath the top layer of Si atoms, in Å", "methods_and_checks": ["Each value is from one trajectory of a neutral atom into a slab at rest, by Born–Oppenheimer dynamics in VASP in the functional that is named. It hasn't been checked against measurements. That layer's height is the one above which the slab at rest has about one such atom per 30 Å²."], "members": [{"member": "a rearranged form of amorphous Si₃N₄ with F and NH", "note": "Its highest Si, which is bonded to 3 N and 1 F, lies 0.5 Å above that layer, and its highest atom of any kind 2.0 Å. Its own record lists a doubt.", "r²SCAN": -1.41}, {"member": "a rearranged form of amorphous Si₃N₄ with NH₂ and NH", "note": "Its highest Si, which is bonded to 4 N, lies 1.3 Å above that layer, and its highest atom of any kind 3.6 Å. Its own record lists a doubt.", "r²SCAN": -2.01}]}, {"quantity": "the greatest kinetic energy of any of the slab's atoms, in eV", "methods_and_checks": ["Each value is from one trajectory of a neutral atom into a slab at rest, by Born–Oppenheimer dynamics in VASP in the functional that is named. It hasn't been checked against measurements."], "members": [{"member": "a rearranged form of amorphous Si₃N₄ with F and NH", "note": "Its own record lists a doubt.", "r²SCAN": 23.92}, {"member": "a rearranged form of amorphous Si₃N₄ with NH₂ and NH", "note": "Its own record lists a doubt.", "r²SCAN": 20.41}]}, {"quantity": "the potential energy at the step with the greatest force on the projectile, in eV", "methods_and_checks": ["Single points in VASP on structures from one r²SCAN trajectory for each member, counted from the slab at rest and the projectile far away. All the methods share those structures, and what an impact leaves is partly chance, so their agreement doesn't make a jump between members a trend. No such energy has been checked against a measurement."], "members": [{"member": "a rearranged form of amorphous Si₃N₄ with F and NH", "note": "Its own record lists a doubt.", "r²SCAN": 14.45, "r²SCAN+rVV10": 14.33, "PBEsol": 13.79, "RPBE": 14.72}, {"member": "a rearranged form of amorphous Si₃N₄ with NH₂ and NH", "note": "Its own record lists a doubt.", "r²SCAN": 12.07, "r²SCAN+rVV10": 11.97, "PBEsol": 11.26, "RPBE": 12.11}], "agreement": {"margin": 0.2, "all methods": {"on_each_member's_sign": {"agree": 2, "disagree": 0}, "on_each_pair's_order": {"agree": 1, "disagree": 0}}, "r²SCAN+rVV10 against r²SCAN": {"on_each_member's_sign": {"agree": 2, "disagree": 0}, "on_each_pair's_order": {"agree": 1, "disagree": 0}, "mean_difference": -0.11, "mean_absolute_difference_as_percent_of_the_mean_size": 0.8, "mean_absolute_difference_in_changes_between_members_as_percent_of_their_mean_size": 0.8}, "PBEsol against r²SCAN": {"on_each_member's_sign": {"agree": 2, "disagree": 0}, "on_each_pair's_order": {"agree": 1, "disagree": 0}, "mean_difference": -0.735, "mean_absolute_difference_as_percent_of_the_mean_size": 5.5, "mean_absolute_difference_in_changes_between_members_as_percent_of_their_mean_size": 6.3}, "RPBE against r²SCAN": {"on_each_member's_sign": {"agree": 2, "disagree": 0}, "on_each_pair's_order": {"agree": 1, "disagree": 0}, "mean_difference": 0.155, "mean_absolute_difference_as_percent_of_the_mean_size": 1.2, "mean_absolute_difference_in_changes_between_members_as_percent_of_their_mean_size": 9.7}}}]}